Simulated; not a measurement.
{"formula": "Ti4Nb2Sn3C3", "space_group": "C2/c", "property": "Bader charges", "method": {"name": "r²SCAN, with Bader's analysis of the density", "program": "our DFT code", "known_error": "In our tests on over 100 crystals, our DFT code's and VASP's mean charges of an element differed by 0.01 e in the median, and by about 0.3 e at most, in perchlorates, where our DFT code's match a calculation with all the electrons."}, "notes": ["A Bader charge is not an oxidation state: in a salt it's usually smaller, and in an alloy it also counts how the atoms share the space.", "Our own script averages the atoms' charges, and gives any maximum of the density on a bond between two like atoms of a non-metal or metalloid to those atoms.", "Electrons between the atoms, as in an electride, count as an atom's unless the density has a maximum there.", "The values leave out spin–orbit coupling."], "structure": {"cell": {"a": 9.509, "b": 5.498, "c": 14.257, "beta": 102.76}, "sites": [["Ti", "8f", 0.1106, 0.0809, 0.0826], ["Ti", "8f", 0.2214, 0.0846, 0.4174], ["Nb", "8f", 0.057, 0.4154, 0.9167], ["Sn", "4e", 0, 0.9204, 0.25], ["Sn", "8f", 0.1686, 0.4143, 0.2497], ["C", "4c", 0.25, 0.25, 0], ["C", "8f", 0.0849, 0.2455, 0.5]], "relaxed_in": "r²SCAN", "starting_structure": "a calculated one from the Open Quantum Materials Database"}, "values": {"mean_charges_e": {"Ti": 1.48, "Nb": 1.27, "Sn": -0.81, "C": -2.01}, "mean_basin_volumes_Å3": {"Ti": 9.9, "Nb": 14.1, "Sn": 25.0, "C": 13.0}}, "ground_state": {"method": "r²SCAN", "program": "our DFT code", "energy_above_hull_meV_per_atom": 0, "magnetic_order": "none"}, "run_times": {"this_property": ["Our DFT code, r²SCAN single point with Bader charges (24 atoms, 243 k-points): 36 s on 16 vCPUs (AMD EPYC)."]}}